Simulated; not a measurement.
{"fragment": "CH3CHI", "formula": "C2H4I", "covered_by": "PF3*, 3 in the cell, or 2.9 a nm²", "face": "Ru(0001)", "about": "Part of a network of reactions for the thermal atomic layer deposition of Ru on itself. The slab was cut from the crystal at rev-vdW-DF2's lattice (a = 2.711, c = 4.276 Å), and is 6.4 Å thick, with its lowest 50% of atoms held. In rev-vdW-DF2's tests of this slab with Cl, CO and an adatom, a finer k-mesh than the energies' moved an energy of adsorption by up to 0.01 eV (0.5%), a wider cell (where the site was the same) by 0.01 eV (0.6%), and more held layers by 0.07 eV (3.3%), where the percentages are of those energies' mean size.", "method": "Plane-wave PAW DFT in our DFT code. rev-vdW-DF2 made the structures and vibrations, from starts that learned potentials proposed, and r²SCAN+rVV10, optB88-vdW and RPBE are single points on those structures. optB88-vdW is close kin to rev-vdW-DF2, so their agreement shows little. RPBE has no dispersion, so it binds large fragments too weakly, to the slab and to each other. A star marks what is adsorbed. Energies are electronic, with no zero-point energy unless they say so. PET-MAD ran with D3 dispersion. The slab is Ru64, with its lowest 32 atoms held, in a cell of 1.02 nm² by 25 Å, with a dipole correction. Its k-mesh is 2×2 shifted for structures and 3×3 shifted for energies, which are extrapolated from a Gaussian smearing of 0.2 eV. Each energy had a search for lower electronic states. rev-vdW-DF2's also tested for a magnet, and the other methods have spin only where it found one. In a bond or a structure the slab's atoms are marked (s) and the layer's (l), and z is from the slab's highest atom under the layer alone. Atoms count as bonded within 1.22 times the sum of their covalent radii plus 0.1 Å, and hollows of different stacking aren't told apart. Wavenumbers are with the slab held still, so by the reduced mass the stretch of a bond to one of its atoms is too low, by up to about half where that atom is much the lighter. The layer is held still too, so the stretch of a heavy atom's bond to one of its light atoms can be several times too low. The layer's copies are spectators, and whatever the equation names is added to them. Every structure has that same count, which stay whole on the slab but are arranged anew, and its energy is taken against the layer alone, as its own search arranged it, which needn't be the lowest way. What is added can squeeze the spectators into the rest of a small cell, which can cost more than on a wide face at this coverage. Only a metal atom that is added, bare or in a complex, may bond to spectators, and not if one of its ligands is their like. Any other bond to one counts as another species, and so as another step. Whether such a layer would form, or last at a process's temperature, isn't tested here.", "the_layer_alone_in_rev-vdW-DF2": {"copies_by_their_bonds": {"P to 1 Ru": 3}}, "known_errors": ["Against 9 binding energies of H, O and small molecules on Ru, Rh and Ir, derived from measurements, the mean absolute error was 0.33 eV (29% of the mean size) in rev-vdW-DF2, 0.49 (43%) in r²SCAN+rVV10, 0.33 (29%) in optB88-vdW and 0.29 (25%) in RPBE. In rev-vdW-DF2, all of them were too strong. RPBE's error is mostly that of NH₃ and two alkanes, which it binds too weakly or not at all. In rev-vdW-DF2, 7 differences between them of over 0.2 eV (0.61 on average) were 25% off, and 100% had the right sign. So rev-vdW-DF2 missed our pass mark (0.2 eV and 25%, with differences under 50% off and 85% right in sign). Trends between faces are barely tested. No measured case had a halogen, a precursor or a large ligand, or was on Mo or a compound.", "That check is of clean faces. Among spectators only two values were checked, water's binding among O on Ru and CO's barrier to burning among O on Rh (with 0.44 of a layer, against the measured 0.5), and the mean absolute error was 0.18 eV (20% of the mean size) in rev-vdW-DF2, 0.33 (37%) in r²SCAN+rVV10, 0.18 (21%) in optB88-vdW and 0.27 (30%) in RPBE. These are too few for a pass.", "A lower arrangement may exist. A fragment that is no step's reactant has seldom had such a start.", "Of 161 random states and tops on covered faces, a search twice as long from another seed found one lower by over 0.1 eV for 29 (18%), by 1.12 eV at most, and only a higher one for 25. It found one for 1 of the 2 that had none.", "In 14 random cases with no spin in the narrower cells, VASP's r²SCAN+rVV10 gave the saddles' heights over their two ends within 0.008 eV of this program's on average (1.0% of their mean size), and 0.04 eV at worst."], "search": "The learned potential PET-MAD relaxed 72 starts, and then 32 changes to the lowest. Some were set aside, as it broke up (35 starts); a spectator broke up (5 starts). Another learned potential relaxed the lowest again. DFT relaxed 5 of the proposed structures.", "reaction": "2 CH4(g) + HI(g) → CH3CHI* + 2.5 H2(g)", "its_energy_eV": {"covered": {"rev-vdW-DF2": 1.81, "r²SCAN+rVV10": 1.92, "optB88-vdW": 1.76, "RPBE": 3.41, "range": "1.65 eV, 74% of their mean size (0.16 eV without RPBE)", "signs": "agree"}}, "in_rev-vdW-DF2": {"bonded": "H to 1 Ru; I to 2 Ru", "bonds_to_the_slab_Å": {"H4–Ru(s)": [1.99], "I7–Ru(s)": [2.66, 3.1]}, "own_bonds_Å": {"C1–H2": 1.1, "C1–H3": 1.1, "C1–H4": 1.22, "C1–C5": 1.42, "C5–H6": 1.09, "C5–I7": 2.09}, "bader_charge_e": 0.22, "bader_charges_e": {"C1": 0.0, "H2": 0.04, "H3": 0.08, "H4": -0.02, "C5": -0.29, "H6": 0.09, "I7": 0.31}, "work_function_eV": {"the_layer_alone": 5.68, "with_it": 5.05}, "wavenumbers_cm-1": "37 47 100 110 158 221 305 412 470 572 865 948 1045 1154 1175 1283 1387 1762 2887 3019 3104", "to_the_nearest_spectators_Å": ["C5–F(l) 3.00", "I7–F(l) 3.51", "I7–F(l) 3.64"], "structure_Å": "C1 0.00 0.00 2.88; H2 1.01 0.10 2.44; H3 -0.24 0.88 3.50; H4 -0.70 0.14 1.90; C5 -0.25 -1.25 3.52; H6 -1.02 -1.41 4.28; I7 0.13 -2.97 2.40; Ru(s) -0.76 0.19 -0.09; Ru(s) 0.60 -2.18 -0.09; Ru(s) -0.76 -4.54 -0.11; F(l) -3.20 -1.17 2.99; F(l) 3.34 -4.24 3.03; F(l) -0.64 -6.49 2.93"}, "notes": ["So that value says nothing of the layer's effect, and isn't given."], "doubts": ["Some of these results are doubtful; see the notes after them."], "notes_on_the_results": {"doubts": ["In rev-vdW-DF2 2 of 5 starts of CH3CHI* didn't stay as they were. The lowest of those became CH3CH* + I*, 2.78 eV below the given state, which may be short-lived."]}, "run_times": ["a search for a fragment's layers with the learned potential PET-MAD (96 atoms): 1,696 s on 16 vCPUs (AMD EPYC).", "anneals by molecular dynamics, and relaxations with a learned potential, and not DFT (76 atoms): 89 s on one shared H100.", "relaxations with a learned potential, and not DFT, 2 runs (76 to 83 atoms): 1 to 2 s each on one shared H100.", "rev-vdW-DF2 relaxation of a slab in our DFT code, 9 runs (76 to 83 atoms): 71 to 395 s each on 16 vCPUs (AMD EPYC, Intel Xeon).", "rev-vdW-DF2 single point on a slab in our DFT code, with a search for lower electronic states, 5 runs (76 to 83 atoms): 37 to 711 s each on 16 vCPUs (AMD EPYC, Intel Xeon).", "a search for a fragment's poses with the learned potential PET-MAD (71 atoms): 706 s on 16 vCPUs (AMD EPYC).", "a search for a fragment's poses among spectators with the learned potential PET-MAD (83 atoms): 726 s on 16 vCPUs (AMD EPYC).", "r²SCAN+rVV10 single point on a slab in our DFT code, with a search for lower electronic states, 2 runs (76 to 83 atoms): 172 to 176 s each on 16 vCPUs (AMD EPYC).", "optB88-vdW single point on a slab in our DFT code, with a search for lower electronic states, 2 runs (76 to 83 atoms): 54 to 164 s each on 16 vCPUs (AMD EPYC, Intel Xeon).", "RPBE single point on a slab in our DFT code, with a search for lower electronic states, 2 runs (76 to 83 atoms): 43 to 205 s each on 16 vCPUs (AMD EPYC, Intel Xeon).", "rev-vdW-DF2 force constants of an adsorbate by finite differences in our DFT code, 2 runs (83 atoms): 422 to 666 s each on 16 vCPUs (AMD EPYC)."]}